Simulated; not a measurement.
{"step": "H2* + Cl* → HCl* + H*", "face": "Rh(111)", "about": "Part of a network of reactions for the thermal atomic layer deposition of Rh on itself. The slab was cut from the crystal at rev-vdW-DF2's lattice (a = 3.811 Å), and is 6.6 Å thick, with its lowest 50% of atoms held. In rev-vdW-DF2's tests of this slab with Cl, CO and an adatom, a finer k-mesh than the energies' moved an energy of adsorption by up to 0.01 eV (0.6%), a wider cell (where the site was the same) by 0.04 eV (2.1%), and more held layers by 0.06 eV (3.0%), where the percentages are of those energies' mean size. The clean slab has no moment in rev-vdW-DF2, but r²SCAN+rVV10 has a magnetic state that is 3 meV an atom lower, which isn't used.", "method": "Plane-wave PAW DFT in our DFT code. rev-vdW-DF2 made the structures and vibrations, from starts that learned potentials proposed, and r²SCAN+rVV10, optB88-vdW and RPBE are single points on those structures. optB88-vdW is close kin to rev-vdW-DF2, so their agreement shows little, and RPBE has no dispersion, so it binds large fragments too weakly. A star marks what is adsorbed. Each fragment is alone in its cell on a clean face, where a film that grows is crowded and rough. Energies are electronic, with no zero-point energy unless they say so. The slab is Rh64, with its lowest 32 atoms held, in a cell of 1.01 nm² by 22.5 Å, with a dipole correction. Its k-mesh is 2×2 shifted for structures and 3×3 shifted for energies, which are extrapolated from a Gaussian smearing of 0.2 eV. Each energy had a search for lower electronic states. rev-vdW-DF2's also tested for a magnet, and the other methods have spin only where it found one. Wavenumbers are with the slab held still, so by the reduced mass the stretch of a bond to one of its atoms is too low, by up to about half where that atom is much the lighter. Reactants and products are each at their lowest found, and apart, from runs that aren't among those timed here. For a metal complex that any cycle doses, a whole silane, H2, O2, O3 and N2O, that is only among the forms in which it lands from the gas. Atoms count as bonded within 1.22 times the sum of their covalent radii plus 0.1 Å, and hollows of different stacking aren't told apart.", "search": "The learned potential PET-MAD began 36 scans and 80 guesses with the bonds half made, and refined the lowest. Another learned potential climbed from 32 copies of the lowest tops. DFT tried 1 of the lowest paths, and a lower one may exist. Moves between sites and conformers are taken to be faster than the step. One calculator jumped between all these structures, which is the likely cause of any warning on its trajectory's energy.", "known_errors": ["Against 15 barriers of small molecules on Ru, Rh, Ir and NiAl, derived from measurements (three are those of functionals that match molecular beams, one of them RPBE), the mean absolute error was 0.41 eV (46% of the mean size) in rev-vdW-DF2, 0.50 (55%) in r²SCAN+rVV10, 0.35 (39%) in optB88-vdW and 0.16 (18%) in RPBE. On average rev-vdW-DF2 put the 7 from the gas 0.56 eV (77%) too low, the 5 splittings on the surface 0.29 eV (31%) too low and the 3 recombinations 0.28 eV (22%) too high. In rev-vdW-DF2, 29 differences between them of over 0.2 eV (0.87 on average) were 58% off, and 86% had the right sign. So rev-vdW-DF2 missed our pass mark (0.2 eV and 25%, with differences under 50% off and 85% right in sign). RPBE met it. Trends between faces are barely tested. No measured case had a halogen, a precursor or a large ligand, or was on Mo or a silicide.", "A random 162 steps were searched again on PET-MAD alone, about three times as hard and from another seed. In rev-vdW-DF2 its top was over 0.1 eV lower (about 14% of a typical barrier) in 24, and that much higher in 11. Only 10 of the lower ones were converged saddles that lead to the products, and those were at most 0.5 eV lower.", "As a test of the program alone, VASP made r²SCAN+rVV10 single points on the same structures for 1099 steps of smaller fragments without spin. Its barriers differed from our DFT code's by a mean 0.004 eV (0.6% of their mean size), and by at most 0.03."], "outcome": "On the lowest proposed path DFT couldn't converge this step's saddle, so the barrier is only an estimate, which may be too high or too low. The top is no stationary point: DFT relaxed it with its reacting coordinates held where PET-MAD's path was highest, and with springs on any other bond within the adsorbate that was about to part. Its distances from the slab were held too, as a first relaxation slid away from that point or was otherwise unsound. ", "reaction_energy_eV": {"rev-vdW-DF2": 0.95, "r²SCAN+rVV10": 1.11, "optB88-vdW": 0.9, "RPBE": 0.76, "range": "0.35 eV, 38% of their mean size (0.21 eV without RPBE)", "signs": "agree"}, "in_rev-vdW-DF2": {"apart": {"H2*": "H to 1 Rh (×2)", "Cl*": "Cl to 3 Rh", "HCl*": "Cl to 1 Rh", "H*": "H to 3 Rh"}, "at_the_top": {"bonds_to_the_slab_Å": {"H1–Rh(s)": [1.91], "H2–Rh(s)": [1.79, 1.91, 1.95]}, "own_bonds_Å": {"H1–Cl3": 1.54}, "bader_charge_e": -0.29, "bader_charges_e": {"H1": 0.22, "H2": -0.14, "Cl3": -0.37}, "work_function_eV": {"clean": 5.43, "with_it": 5.84}, "d_band_centre_of_the_bonded_atoms_when_clean_eV": -1.77, "largest_move_of_a_slab_atom_Å": 0.06, "wavenumbers_cm-1": "117i 42i 59 396 430 499 747 847 1144", "structure_Å": "H1 0.00 0.00 1.91; H2 0.91 0.49 1.06; Cl3 -0.91 -0.48 3.06; Rh(s) -0.39 -0.23 0.06; Rh(s) 0.98 2.14 0.03; Rh(s) 2.36 -0.23 0.03"}}, "run_times": ["a search for a fragment's poses with the learned potential PET-MAD (66 atoms): 152 s on 16 vCPUs (AMD EPYC).", "a search for a step's saddles with the learned potential PET-MAD (67 atoms): 1,709 s on 16 vCPUs (AMD EPYC).", "rev-vdW-DF2 search for a saddle and its ends in our DFT code, with the learned potential PET-MAD choosing the steps, 2 runs (67 atoms): 184 to 1,426 s each on 16 vCPUs (AMD EPYC).", "rev-vdW-DF2 relaxation of a slab in our DFT code (64 atoms): 27 s on 16 vCPUs (AMD EPYC).", "rev-vdW-DF2 single point on a slab in our DFT code, with a search for lower electronic states, 3 runs (64 to 67 atoms): 21 to 360 s each on 16 vCPUs (AMD EPYC).", "r²SCAN+rVV10 single point on a slab in our DFT code, with a search for lower electronic states, 2 runs (64 to 67 atoms): 103 to 171 s each on 16 vCPUs (AMD EPYC).", "optB88-vdW single point on a slab in our DFT code, with a search for lower electronic states, 2 runs (64 to 67 atoms): 43 to 61 s each on 16 vCPUs (AMD EPYC).", "RPBE single point on a slab in our DFT code, with a search for lower electronic states, 2 runs (64 to 67 atoms): 26 to 50 s each on 16 vCPUs (AMD EPYC).", "searches for saddles and their ends with a learned potential, and not DFT (67 atoms): 45 s on one shared H100.", "rev-vdW-DF2 relaxation of a held top in our DFT code, with the learned potential PET-MAD choosing the steps (67 atoms): 75 s on 16 vCPUs (AMD EPYC).", "rev-vdW-DF2 force constants of an adsorbate by finite differences in our DFT code (67 atoms): 345 s on 16 vCPUs (AMD EPYC)."]}